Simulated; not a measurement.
{"formula": "Sr3ScSn12", "space_group": "P4/mmm", "property": "relaxed structure and formation energy", "method": {"name": "r²SCAN", "program": "dft", "known_error": "On alloys and other crystals with few anions or none in our tests, it missed measured formation enthalpies by 0.05 eV per atom and volumes by 1.5% on average. Its competing phases and elements may have used any of our builds. Put on one zero, their energies agreed within 0.13 meV per atom in nine of ten, but about one magnetic run in fifty ended in another state."}, "notes": ["A learned potential took the relaxation's first steps, and DFT finished it. No distortion of lower symmetry was looked for, except any that an order of spins or orbitals brings, so the crystal may be unstable against one.", "The values with spin–orbit coupling rest on a further run, with no atom moved. All the others leave it out.", "The hull is built from a list of measured and predicted phases of these elements, in the same method. Most of those were relaxed by a learned potential and then loosely by DFT, which in a few left the potential's cell as it was.", "In our tests the cohesive energies of 22 transition metals missed by 0.4 eV per atom on average, and a compound carries its elements' errors in proportion.", "The states at the Fermi level are averaged over about 0.1 eV.", "A label such as Sr1 counts that element's sites, in the structure's order.", "Our list of phases has no other structure of this formula, so none was compared.", "r²SCAN puts grey tin, the reference for Sn, about 0.1 eV per atom too far below white tin, the metal (against the real difference in Mehl et al., arXiv:2010.07168). So a metal's formation energy can be about 0.1 eV too high for each Sn atom, as our fit to measured intermetallics also finds, with a wide scatter. That changes its energy above the hull only where elemental Sn is a competing phase."], "values": {"formation_energy_eV_per_atom": -0.336, "energy_above_hull_meV_per_atom": 92, "cohesive_energy_eV_per_atom": 3.37, "band_gap_eV": 0.0, "states_at_fermi_level_per_eV_per_atom": 0.39, "unenhanced_sommerfeld_coefficient_mJ_per_K2_per_mol_of_atoms": 0.92, "density_g_per_cm3": 6.57, "volume_Å3_per_atom": 27.37, "magnetic_order": "none", "formation_energy_with_spin_orbit_eV_per_atom": -0.335, "band_gap_with_spin_orbit_eV": 0.0, "states_at_fermi_level_with_spin_orbit_per_eV_per_atom": 0.39, "dimensions_of_bonding": 3, "is_polar": false, "nearest_neighbours_Å": {"Sc–Sn": 3.23, "Sn–Sn": 3.23, "Sr–Sn": 3.4}, "neighbours": {"Sr1 and Sr2": "12 Sn at 3.40 to 3.45 Å [cuboctahedron]", "Sc": "12 Sn (8 at 3.23 and 4 at 3.40 Å) [cuboctahedron]", "Sn1 and Sn3": "4 Sr at 3.40 Å and 8 Sn at 3.37 to 3.49 Å", "Sn2": "8 Sn at 3.23 Å and 4 Sc at 3.40 Å [cuboctahedron]", "Sn4": "8 Sn (2 at 3.37, 4 at 3.40 and 2 at 3.42 Å) and 4 Sr (2 at 3.42 and 2 at 3.45 Å)", "Sn5": "2 Sc at 3.23 Å, 8 Sn (2 at 3.23, 4 at 3.40 and 2 at 3.49 Å) and 2 Sr at 3.41 Å [cuboctahedron]"}, "lowest_mixture_of_other_formulas": [{"formula": "SrSn2", "space_group": "P6_3mc", "share_of_atoms": 0.562, "formation_energy_eV_per_atom": -0.604, "structure_is_by_analogy": true}, {"formula": "Sn", "share_of_atoms": 0.25}, {"formula": "ScSn2", "space_group": "I4_1/amd", "share_of_atoms": 0.188, "formation_energy_eV_per_atom": -0.473, "structure_is_from": "the Materials Project"}], "energy_above_that_mixture_meV_per_atom": 92}, "structure": {"cell": {"a": 4.806, "c": 18.957}, "sites": [["Sr", "1a", 0, 0, 0], ["Sr", "2g", 0, 0, 0.2587], ["Sc", "1b", 0, 0, 0.5], ["Sn", "1c", 0.5, 0.5, 0], ["Sn", "1d", 0.5, 0.5, 0.5], ["Sn", "2h", 0.5, 0.5, 0.2532], ["Sn", "4i", 0, 0.5, 0.1284], ["Sn", "4i", 0, 0.5, 0.3865]], "relaxed_in": "r²SCAN", "before_relaxation": {"source": "a calculated one from the Alexandria database", "space_group": "P4/mmm", "cell": {"a": 4.818, "c": 19.106}, "sites": [["Sr", "1a", 0, 0, 0], ["Sr", "2g", 0, 0, 0.2578], ["Sc", "1b", 0, 0, 0.5], ["Sn", "1c", 0.5, 0.5, 0], ["Sn", "1d", 0.5, 0.5, 0.5], ["Sn", "2h", 0.5, 0.5, 0.2559], ["Sn", "4i", 0, 0.5, 0.1278], ["Sn", "4i", 0, 0.5, 0.386]]}}, "notes_on_the_results": {"notes": ["The formation energy is relative to fcc Sr (ferromagnetic in r²SCAN, unlike the real metal; the moments lower that metal by about 8 meV per Sr atom), hcp Sc (ferromagnetic in r²SCAN, unlike the real metal; the moments lower that metal by about 40 meV per Sc atom) and grey Sn.", "No moments survive from a start with parallel spins."]}, "run_times": {"relaxation_and_ground_state": ["The learned potential PET-MAD, first guess at the structure, which DFT may not use (16 atoms): 12 s on 4 vCPUs (AMD EPYC).", "r²SCAN single point, 3 runs (16 atoms): from 20 s (72 k-points, light settings) to 43 s (32 k-points, spin-polarised) on 4 vCPUs (Intel Xeon), summing to 98 s.", "r²SCAN single point (16 atoms, 484 k-points): 27 s on 16 vCPUs (Intel Xeon).", "r²SCAN relaxation (16 atoms, 98 k-points, 5 steps): 17 s on 16 vCPUs (Intel Xeon).", "r²SCAN single point with band energies (16 atoms, 128 k-points, bands at 75 k-points): 34 s on 16 vCPUs (Intel Xeon).", "r²SCAN single point with density of states (16 atoms, 50 k-points, 400-point k-mesh for the density of states): 19 s on 16 vCPUs (Intel Xeon).", "r²SCAN+SOC single point with density of states (16 atoms, 50 k-points, 400-point k-mesh for the density of states): 71 s on 16 vCPUs (Intel Xeon).", "Together these used 52 vCPU-minutes."]}}